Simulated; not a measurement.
{"formula": "WC", "space_group": "P-6m2", "property": "the formation energy and the cohesive energy", "method": {"name": "the RPA on formation and cohesion, starting from the crystal as relaxed in r²SCAN", "program": "VASP 6.6.1", "as_run": ["VASP calculated the energy by the RPA, with exact exchange, on r²SCAN's orbitals, for the structure that r²SCAN relaxed, and moved no atom."], "by_quantity": ["formation energy, cohesive energy: RPA"], "in_general": "Exact exchange plus correlation in the random-phase approximation (RPA), on r²SCAN's orbitals, for the relaxed crystal, its elements and most free atoms, without vibrations. It takes metals and magnets. In our tests it missed 41 measured formation enthalpies by 0.05 eV per atom on average, and r²SCAN by 0.07. Twelve light insulators' cohesive energies were 0.1 to 0.4 eV per atom below the measurements in Goldzak et al. (2022). VASP gives the exchange and correlation energies. In a second check, our DFT code repeats them for the crystal and most elements, but no free atom. Our own scripts combine and extrapolate runs with several cutoffs, k-meshes, boxes and frozen cores.", "caveats": ["The error is judged from the changes with the k-mesh and from tests against a second program. The cohesive energy's error also has an allowance for the free atoms, which is largest, and partly a guess, for an open d shell. Both errors leave out the RPA's own error.", "The RPA's orbitals, r²SCAN's and not PBEsol's, were chosen here partly because they matched measured energies and volumes slightly better, in tests that may have included this crystal."]}, "notes": ["VASP calculated the energy by the RPA, with exact exchange, on r²SCAN's orbitals, for the structure that r²SCAN relaxed, and moved no atom.", "The error is judged from the changes with the k-mesh and from tests against a second program. The cohesive energy's error also has an allowance for the free atoms, which is largest, and partly a guess, for an open d shell. Both errors leave out the RPA's own error. The calculations went as far as 200 k-points for WC."], "values": {"formation_energy_by_the_RPA_in_eV_per_atom": -0.23, "cohesive_energy_by_the_RPA_in_eV_per_atom": 7.99}, "structure": {"cell": {"a": 2.912, "c": 2.836}, "sites": [["W", "1a", 0, 0, 0], ["C", "1d", "1/3", "2/3", 0.5]], "relaxed_in": "r²SCAN", "starting_structure": "a measured one from the Crystallography Open Database"}, "notes_on_the_results": {"notes": ["Formation energy by the RPA: −0.23 ± 0.03 eV per atom, from bcc W (space group Im-3m) and graphite (space group P6_3/mmc), whose energies were found beforehand. Solid W and C are as r²SCAN+rVV10 relaxed them.", "r²SCAN itself gives a formation energy of −0.177 eV per atom.", "Cohesive energy by the RPA: 7.99 ± 0.07 eV per atom, from free atoms, without zero-point motion. For comparison, it gives 8.43 for bcc W and 7.10 for graphite, in eV per atom.", "r²SCAN itself gives a cohesive energy of 7.97 eV per atom. On the same structure as the RPA, exact exchange alone gives 3.6 eV per atom. All of these leave out spin–orbit coupling, which lowers a free atom of W, whose shell is open. That alone would make a measured cohesive energy lower, by up to about 0.18 eV per atom."], "on_the_method": {"uncertainty_of_the_calculation": {"formation energy": "0.03 eV per atom", "cohesive energy": "0.07 eV per atom"}}}, "run_times": {"this_calculation": ["Choice of k-meshes: 1 s on 4 vCPUs (AMD EPYC).", "VASP, r²SCAN ground state (2 atoms, 24×24×24 k-mesh): 55 s on 16 vCPUs (Intel Xeon).", "VASP, RPA@r²SCAN total energy with its ground state (2 atoms, 36 k-points, 540 eV cutoff, all bands, 360 eV response cutoff): 58 s on 16 vCPUs (AMD EPYC).", "VASP, RPA@r²SCAN total energy at reduced cutoffs with its ground state, 3 runs (2 atoms, 400 eV cutoff, bands to 220 eV, 150 eV response cutoff): from 24 s (36 k-points) to 51 s (200 k-points) on 16 vCPUs, summing to 1.9 min.", "Together these used 61 vCPU-minutes."]}}